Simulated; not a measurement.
{"formula": "Sc3Co2Ga9", "space_group": "Immm", "property": "relaxed structure and formation energy", "method": {"name": "r²SCAN", "program": "dft", "known_error": "On magnetic metals in our tests, it missed measured formation enthalpies by 0.08 eV per atom and volumes by 2% on average. Its competing phases and elements may have used any of our builds. Put on one zero, their energies agreed within 0.13 meV per atom in nine of ten, but about one magnetic run in fifty ended in another state."}, "notes": ["A learned potential took the relaxation's first steps, and DFT finished it. No distortion of lower symmetry was looked for, except any that an order of spins or orbitals brings, so the crystal may be unstable against one.", "The hull is built from a list of measured and predicted phases of these elements, in the same method. Most of those were relaxed by a learned potential and then loosely by DFT, which in a few left the potential's cell as it was.", "In our tests the cohesive energies of 22 transition metals missed by 0.4 eV per atom on average, and a compound carries its elements' errors in proportion.", "The states at the Fermi level are averaged over about 0.1 eV.", "A label such as Sc1 counts that element's sites, in the structure's order.", "The formation energy is relative to hcp Sc (ferromagnetic in r²SCAN, unlike the real metal; the moments lower that metal by about 40 meV per Sc atom), ferromagnetic fcc Co (lower in r²SCAN than its usual form) and α-Ga.", "Our list of phases has no other structure of this formula, so none was compared.", "r²SCAN puts the magnetic metals Cr, Fe and Co too low in energy beside many of their compounds, so one that has been made can seem unstable, most of all where that element is among its competing phases. In our tests, the formation energies of CoSb, Co₂P, Zr₂Co, HfCo₂, FeGe, FeSi and Cr₃Si lay about 0.1 to 0.2 eV per atom above measured ones, but those of Pt's alloys with Cr or Fe (CrPt₃, FePt, FePt₃ and Fe₃Pt) lay about as far below.", "r²SCAN can give a metal moments that are too large, or that the real one lacks, and can choose the wrong order."], "values": {"formation_energy_eV_per_atom": -0.483, "energy_above_hull_meV_per_atom": 32, "cohesive_energy_eV_per_atom": 3.85, "band_gap_eV": 0.0, "states_at_fermi_level_per_eV_per_atom": 0.19, "unenhanced_sommerfeld_coefficient_mJ_per_K2_per_mol_of_atoms": 0.46, "density_g_per_cm3": 6.63, "volume_Å3_per_atom": 15.74, "magnetic_order": "antiferromagnetic", "kind_of_order_is_decided_in_this_method": true, "net_moment_μB_per_formula_unit": 0.0, "dimensions_of_bonding": 3, "is_polar": false, "nearest_neighbours_Å": {"Ga–Ga": 2.47, "Co–Ga": 2.52, "Sc–Co": 2.8, "Sc–Ga": 2.93}, "neighbours": {"Sc1": "12 Ga (8 at 2.94 and 4 at 3.09 Å) and 2 Sc at 3.55 Å", "Sc2": "2 Co at 2.80 Å, 14 Ga at 2.93 to 3.44 Å and 1 Sc at 3.55 Å", "Co": "8 Ga (2 at 2.52, 2 at 2.56 and 4 at 2.60 Å) and 2 Sc at 2.80 Å", "Ga1": "4 Ga at 2.53 Å, 4 Co at 2.56 Å and 4 Sc at 3.08 Å", "Ga2": "4 Ga (2 at 2.47, 1 at 2.53 and 1 at 2.67 Å), 2 Co at 2.60 Å and 4 Sc (2 at 2.93, 1 at 3.09 and 1 at 3.31 Å) [1 more Ga at 3.14 Å]", "Ga3": "4 Ga (2 at 2.47, 1 at 2.49 and 1 at 2.67 Å), 1 Co at 2.52 Å and 4 Sc (2 at 2.94 and 2 at 2.99 Å)"}, "shortest_distances_of_other_pairs_Å": {"Co–Co": 3.13}, "lowest_mixture_of_other_formulas": [{"formula": "ScCoGa5", "space_group": "P4/mmm", "share_of_atoms": 0.458, "formation_energy_eV_per_atom": -0.436, "structure_is_from": "the Materials Project"}, {"formula": "Sc3CoGa5", "space_group": "P-62m", "share_of_atoms": 0.375, "formation_energy_eV_per_atom": -0.651, "structure_is_by_analogy": true}, {"formula": "Sc2Co3Ga9", "space_group": "Cmcm", "share_of_atoms": 0.167, "formation_energy_eV_per_atom": -0.427, "structure_is_by_analogy": true}], "energy_above_that_mixture_meV_per_atom": 32}, "structure": {"cell": {"a": 4.048, "b": 9.271, "c": 11.744}, "sites": [["Sc", "2a", 0, 0, 0], ["Sc", "4i", 0, 0, 0.3027], ["Co", "4h", 0, 0.169, 0.5], ["Ga", "2d", 0.5, 0, 0.5], ["Ga", "8l", 0, 0.2864, 0.1339], ["Ga", "8l", 0, 0.3659, 0.3524]], "relaxed_in": "r²SCAN", "before_relaxation": {"source": "a calculated one from the Alexandria database", "space_group": "Immm", "cell": {"a": 4.099, "b": 9.337, "c": 11.759}, "sites": [["Sc", "2a", 0, 0, 0], ["Sc", "4i", 0, 0, 0.3011], ["Co", "4h", 0, 0.1675, 0.5], ["Ga", "2d", 0.5, 0, 0.5], ["Ga", "8l", 0, 0.2862, 0.1338], ["Ga", "8l", 0, 0.3654, 0.3532]]}}, "notes_on_the_results": {"notes": ["The relaxed crystal is itself among the listed phases, one from Alexandria.", "Its electrons could fill whole bands, but these overlap the next by at least 0.96 eV."]}, "run_times": {"relaxation_and_ground_state": ["The learned potential PET-OMat, first guess at the structure, which DFT may not use (14 atoms): 10 s on 4 vCPUs (AMD EPYC).", "r²SCAN single point, 5 runs (14 atoms): from 11 s (135 k-points, light settings) to 48 s (160 k-points, spin-polarised, light settings) on 4 vCPUs, summing to 2.4 min.", "r²SCAN single point, 7 runs (spin-polarised): from 6 s (14 atoms, 180 k-points, light settings) to 64 s (28 atoms, 288 k-points) on 16 vCPUs, summing to 3.8 min.", "r²SCAN single point, 2 runs (28 atoms, 80 k-points, spin-polarised, light settings): 4 s each on one H100 GPU.", "r²SCAN relaxation (14 atoms, 160 k-points, spin-polarised, 6 steps): 44 s on 4 vCPUs (AMD EPYC).", "r²SCAN relaxation (28 atoms, 80 k-points, spin-polarised, 5 steps): 5 s on one H100 GPU.", "r²SCAN single point, 2 runs (spin-polarised, light settings): 63 s (28 atoms, 80 k-points) and 88 s (14 atoms, 135 k-points) on 4 vCPUs.", "r²SCAN single point, 2 runs (28 atoms, spin-polarised, light settings): 34 s (90 k-points) and 39 s (96 k-points) on 16 vCPUs (AMD EPYC).", "r²SCAN single point (28 atoms, 80 k-points, spin-polarised, light settings): 15 s on one H100 GPU.", "r²SCAN single point with band energies (28 atoms, 288 k-points, bands at 168 k-points, spin-polarised): 2.6 min on 16 vCPUs (AMD EPYC).", "Together these used 2.4 vCPU-hours and 27 s of an H100."]}}